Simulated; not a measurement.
{"formula": "BiCu2Te2", "space_group": "P6_3/mmc", "property": "Bader charges", "method": {"name": "r²SCAN+rVV10, with Bader's analysis of the density", "program": "our DFT code", "known_error": "In our tests on over 100 crystals, our DFT code's and VASP's mean charges of an element differed by 0.01 e in the median, and by about 0.3 e at most, in perchlorates, where our DFT code's match a calculation with all the electrons."}, "notes": ["A Bader charge is not an oxidation state: in a salt it's usually smaller, and in an alloy it also counts how the atoms share the space.", "Our own script averages the atoms' charges, and gives any maximum of the density on a bond between two like atoms of a non-metal or metalloid to those atoms.", "Electrons between the atoms, as in an electride, count as an atom's unless the density has a maximum there.", "The values leave out spin–orbit coupling."], "values": {"mean_charges_e": {"Bi": 0.53, "Cu": 0.05, "Te": -0.31}, "mean_basin_volumes_Å3": {"Bi": 24.0, "Cu": 14.5, "Te": 33.1}}, "structure": {"cell": {"a": 4.184, "c": 15.713}, "sites": [["Bi", "2c", "1/3", "2/3", 0.25], ["Cu", "4e", 0, 0, 0.1562], ["Te", "4f", "1/3", "2/3", 0.5923]], "relaxed_in": "r²SCAN+rVV10", "starting_structure": "a calculated one from the Alexandria database"}, "ground_state": {"method": "r²SCAN+rVV10", "program": "our DFT code", "energy_above_hull_meV_per_atom": 96, "magnetic_order": "none"}, "run_times": {"this_property": ["Our DFT code, r²SCAN+rVV10 single point with Bader charges (10 atoms, 576 k-points): 66 s on 4 vCPUs (Intel Xeon)."]}}